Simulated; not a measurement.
{"formula": "TlZnCrF6", "space_group": "P312", "property": "magnetic ground state among collinear orders", "method": {"name": "r²SCAN+U (U = 1 eV on Cr)", "program": "dft", "known_error": "On oxides and halides with a U in our tests, it told rightly whether a magnet has a net moment or is an antiferromagnet in 158 of 184, missed measured ordered moments by 0.3 μB on average, and gave an order to 10 of 11 that really have none. Its competing phases and elements may have used any of our builds. Put on one zero, their energies agreed within 0.13 meV per atom in nine of ten, but about one magnetic run in fifty ended in another state."}, "notes": ["The moments are spins alone, and a site's is that within a sphere whose radius is about 0.4 of its atom's shortest bond.", "The values with spin–orbit coupling rest on a further run, with no atom moved and the spins started along c. All the others leave it out.", "In our tests on five chlorides and bromides, the gap in r²SCAN with a U was up to 1.5 eV too narrow. We have tested no fluoride, whose gap may be several eV too narrow."], "caution": "Some of these results are doubtful; see the notes after them.", "structure": {"cell": {"a": 5.283, "c": 6.056}, "sites": [["Tl", "1a", 0, 0, 0], ["Zn", "1d", "1/3", "2/3", 0.5], ["Cr", "1f", "2/3", "1/3", 0.5], ["F", "6l", 0.3824, 0.0167, 0.3232]], "relaxed_in": "r²SCAN+U (U = 1 eV on Cr)", "starting_structure": "a calculated one from the Alexandria database"}, "values": {"magnetic_order": "ferromagnetic", "kind_of_order_is_decided_in_this_method": false, "net_moment_μB_per_formula_unit": 3.0, "magnetisation_T": 0.24, "site_moments_μB": {"Cr": 2.42}, "with_spin_orbit": {"sizes_of_spin_moments_μB": {"Cr": 2.42}, "net_spin_moment_μB_per_formula_unit": 3.0}, "without_it_on_the_same_k_points": {"sizes_of_spin_moments_μB": {"Cr": 2.42}, "net_spin_moment_μB_per_formula_unit": 3.0}, "list_of_orders": [{"order": "spins opposed in 2/3 of the Cr–Cr pairs at 5.28 Å and all at 6.06 Å", "energy_meV_per_magnetic_atom": -0.1}, {"order": "spins opposed in 2/3 of the Cr–Cr pairs at 5.28 Å and none at 6.06 Å", "energy_meV_per_magnetic_atom": -0.1}, {"order": "parallel spins", "energy_meV_per_magnetic_atom": 0}, {"order": "spins opposed in none of the Cr–Cr pairs at 5.28 Å and all at 6.06 Å", "energy_meV_per_magnetic_atom": 0.0}]}, "ground_state": {"method": "r²SCAN+U", "program": "dft", "energy_above_hull_meV_per_atom": 20}, "notes_on_the_results": {"notes": ["By their coarse meshes of k-points, the list's energies can be several meV off.", "The lowest orders that were compared lie within 1 meV per magnetic atom of each other, so in this method the crystal would order only below about 10 K, if at all, unless other pairs of spins couple more strongly.", "The magnetic order is undecided, since the lowest states are too close to rank with confidence. One of them has opposed spins and no net moment, and the values are for another.", "No state is clearly lower than this one, of those found from five collinear starts. The list's distances and energies, per Cr, are from rougher runs with fewer k-points, on the structure relaxed from parallel spins. With the full k-points, and relaxed only where that promised a gain, the best other state lies 0.1 meV per Cr lower. That is so slight that parallel spins are shown by convention. The gap depends on the order: in r²SCAN+U and on the same k-points, another state, with opposed spins and no net moment, has a gap that is 0.27 eV wider. The list leaves out the state without moments, which lies at +3733."]}}